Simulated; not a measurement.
{"reaction": "[V(H₂O)₆]³⁺ + C₂H₄NO₂⁻ ⇌ [V(C₂H₅NO₂)(OH)(H₂O)₄]²⁺ + H₂O", "what": "Binding of C₂H₄NO₂⁻, to give V(III) with 1 × glycinate, at a net charge of +2", "ligand": {"name": "glycinate", "as_a_neutral_molecule": "C₂H₅NO₂", "SMILES_without_its_movable_protons,_and_with_its_donors_numbered": "[NH2:1]CC([O-:2])=[O:3]"}, "about": "An equilibrium in water at 25 °C and infinite dilution, of the sort that decides what wet etches, cleans and polishes dissolve and keep in solution. A complex here has one central atom, and is given in its lowest form found, with whatever number of bound waters that has. Ions and ligands are crossed to fill series, so many of these species would really precipitate, polymerise or react further, or form too slowly to be seen, and none of that is considered.", "series": ["Binding of C₂H₄NO₂⁻, to give M(III) with 1 × glycinate, at a net charge of +2", "Binding of L, with a charge of −1, to give V(III) with 1 × L, at a net charge of +2", "Binding of C₂H₄NO₂⁻, to give V(III) with n × glycinate, at a net charge of +3 − n"], "method": {"solvent": "There are two models of the water, both inside a continuum. The fuller one gives each solute 12 explicit outer waters, beyond any that are bound to its centre. The other has no outer waters. The continuum has no hydrogen bonds, and hydrates small or highly charged ions too weakly, so without outer waters a reaction that neutralises charge is often too favourable by many powers of ten.", "structures": "The learned potential OrbMol-v2, with a cheap continuum and corrections from DFT, searched the number of bound waters, the donors, the protons' places, the shape and the conformation. The lowest forms were then relaxed in B3LYP-D4 by PySCF, in C-PCM water with SMD's radii, with def2-SVP on H to F, def2-TZVP on heavier atoms (less the main groups' f functions), and diffuse functions on N, chalcogens and halogens. They were ranked by their free energy in ωB97M-V, the main method, less 8 kJ/mol for each bound water, which is our estimate of its gain from outer waters. The lowest was given outer waters, as were any close second and any likely form with one or two more bound waters, which may last only among outer ones. The lowest of those was then taken, by that method and the potential's vibrations, or by DFT's own where those were in doubt. It's used in every method. The model with no outer waters uses the form from which that cluster was begun, which needn't be its own lowest. Except under its clusters, a species is described below as it is with no outer waters.", "outer_waters": "The learned potential searched about 250 arrangements of the outer waters on that form, and B3LYP-D4 relaxed the whole of the likeliest cluster in which the solute keeps its protons and ligands. Its vibrations are from one-sided differences of DFT's forces, less the potential's estimate of their anharmonic error. A solute X has the chemical potential of X(H₂O)₁₂, less that of (H₂O)₁₂ at a twelfth of the liquid's concentration. One minimum so stands for the liquid's many arrangements. Bound waters may come off as it relaxes, which leaves more than 12 outer ones, and those further ones are subtracted at water's own chemical potential. The solute's conformation isn't searched again among the waters, so it may keep an inner hydrogen bond that they would really open. A free ligand, or an ion with only water's ligands, usually has the mean of two or three independent searches. Any CCSD(T) value with outer waters is ωB97M-V's, plus what CCSD(T) changes in the reaction without them, in which each proton is for this counted as H₃O⁺ less H₂O. There is none if a species has another form among the waters.", "free_energies": "All methods share the terms for nuclear motion: a rigid rotor with B3LYP-D4's unscaled harmonic vibrations, from differences of its forces, with Grimme's free-rotor entropy for modes under about 100 cm⁻¹. Small imaginary wavenumbers, which waters' nearly free turns often give, count as real. The terms include the spin's multiplicity and the symmetry number, which for a complex and its clusters is that of its donors on the nearest ideal polyhedron, halved if it's chiral and its ligand isn't. A linear complex has the whole molecule's, if that is larger. Other forms, conformers and orbital degeneracy aren't counted. Solutes are at 1 mol/L, and water is the pure liquid.", "energies": "Final energies are single points by PySCF, in the def2-TZVPD basis with density fitting, in SMD's continuum of water at 25 °C, with SMD18's radii for Br and I and at least 2 Å for each metal. Elements past Kr have def2's scalar-relativistic core potentials, and there is no other relativity, no spin–orbit coupling and no counterpoise correction. The second continuum is C-PCM, with 1.2 times the van der Waals radii (1.32 Å for H, and at least 2.4 Å for metals) and no surface tensions. The values in a vacuum are on the same structures. There most ions with two or more negative charges don't bind their last electrons, which only the basis holds in. ωB97M-V was repeated in def2-QZVPPD, as a check of the basis. Psi4 repeated ωB97M-V as a second code, with PCMSolver's IEF-PCM on the same spheres, in the median of five tilings. It began from PySCF's orbitals in a small basis, and took from PySCF SMD's surface tensions and any core potentials' integrals. Open shells are unrestricted. Several fillings of the centre's open shell were tried where its levels lie close.", "water": "With outer waters, a water molecule's chemical potential is the step from (H₂O)₁₂ to (H₂O)₁₃, by the means of about 16 searches of each. Without them, it's that of one molecule in the continuum, at 55.34 mol/L.", "properties": "Charges, spins and Wiberg's bond orders are of ωB97M-V's orbitals in SMD, in intrinsic atomic orbitals that are built on the free atoms' Hartree–Fock orbitals. The frontier levels are that calculation's too, where the lowest empty one is often a diffuse state, and the dipole is about the centre of mass.", "tests": "Of 464 species that were searched again with twice the starts, 13 came out over 14 kJ/mol lower with outer waters, which is 2.5 powers of ten in a constant, and 13 as much higher. The largest fall was 25 kJ/mol. Of 925 searches of outer waters on ions that had several, 1 ended over 25 kJ/mol above their middle one, or the lower of two. Such a stray is left out, but wouldn't be noticed in a complex with a ligand, which nearly always has only one. In 189 reactions with no outer waters, ωB97M-V/def2-QZVPPD was 2.9 kJ/mol from the main method on average (4.2% of their free energies' mean size). In 189 reactions with no outer waters, ωB97M-V by Psi4 was 0.9 kJ/mol from the main method on average (1.3% of their free energies' mean size).", "runs": "The runs below include those on rival forms, whose warnings needn't apply to the forms that are used."}, "results": [{"model": "with 12 outer waters", "equation": "[V(H₂O)₆]³⁺ + C₂H₄NO₂⁻ ⇌ [V(C₂H₅NO₂)(OH)(H₂O)₄]²⁺ + H₂O", "known_error": "Against 553 binding constants that were measured, or follow from measured constants, ωB97M-V's values with 12 outer waters were 2.5 powers of ten off on average (50% of their mean size), with a mean error of +1.8. The other methods' average misses were: PBE0-D3(BJ) 3.3, r²SCAN-D4 2.9, CCSD(T) 2.5 (on 131). Between like-charged cases that differ only in the ion or the ligand, the 2741 changes were off by 67% of their measured mean size, and 92% of the 1754 of a power of ten or more had the right sign. Within one oxidation state, the 2708 changes were off by 67% of their measured mean size, and 92% of the 1736 of a power of ten or more had the right sign. The check of ωB97M-V, whose marks were 2 powers of ten, 50% and 85%, was missed. For the 172 with a ligand that we class, like this one, as binding by two donors, the mean error was +2.3, with a standard deviation of 1.8. For the 51 with this case's charges, the mean error was +0.3, with a standard deviation of 2.1. For the 20 with this ligand, the mean error was +0.5, with a standard deviation of 1.9. Too few have this ion to give an error for those.", "scatter": "Independent searches of one solute's outer waters scatter by about 6 kJ/mol, which here is a standard deviation of about 1.3 in the value.", "log₁₀ K of binding": {"ωB97M-V": 8.6, "PBE0-D3(BJ)": 9.2, "r²SCAN-D4": 9.7}, "agreement": "The 3 methods agree in sign, and span 1.1, or 13% of ωB97M-V's value. They share the structures and the model of the water, whose errors aren't in that spread."}, {"model": "with no outer waters", "equation": "[V(H₂O)₆]³⁺ + C₂H₄NO₂⁻ ⇌ [V(C₂H₅NO₂)(OH)(H₂O)₄]²⁺ + H₂O", "known_error": "Against 553 binding constants that were measured, or follow from measured constants, ωB97M-V's values with no outer waters were 9.3 powers of ten off on average (185% of their mean size), with a mean error of +9.3. The other methods' average misses were: PBE0-D3(BJ) 10.0, r²SCAN-D4 10.1, LC-ωPBE-D3(BJ) 10.4, CCSD(T) 9.1 (on 188). Between like-charged cases that differ only in the ion or the ligand, the 2741 changes were off by 121% of their measured mean size, and 93% of the 1754 of a power of ten or more had the right sign. Within one oxidation state, the 2708 changes were off by 120% of their measured mean size, and 93% of the 1736 of a power of ten or more had the right sign. The check of ωB97M-V, whose marks were 2 powers of ten, 50% and 85%, was missed. For the 172 with a ligand that we class, like this one, as binding by two donors, the mean error was +9.8, with a standard deviation of 4.6. For the 51 with this case's charges, the mean error was +10.5, with a standard deviation of 5.4. For the 20 with this ligand, the mean error was +7.0, with a standard deviation of 3.0. Too few have this ion to give an error for those.", "log₁₀ K of binding": {"ωB97M-V": 22.6, "PBE0-D3(BJ)": 24.1, "r²SCAN-D4": 26.0, "LC-ωPBE-D3(BJ)": 23.5}, "agreement": "The 4 methods agree in sign, and span 3.4, or 15% of ωB97M-V's value. They share the structures and the model of the water, whose errors aren't in that spread.", "in_another_continuum": {"ωB97M-V in C-PCM": 35.1}, "repeats": {"ωB97M-V": 22.64, "ωB97M-V/def2-QZVPPD": 21.7, "ωB97M-V by Psi4": 22.78}}], "free_energy's_parts_kJ_per_mol": {"ωB97M-V energy in a vacuum": -1505.0, "ωB97M-V SMD solvation": 1351.2, "B3LYP-D4 nuclear motion, with spin and symmetry": 24.6, "total with no outer waters": -129.2, "ωB97M-V change to the model with outer waters": 80.3, "total with 12 outer waters": -48.9}, "species": [{"species": "[V(H₂O)₆]³⁺", "spin": "triplet", "spins_tried": ["triplet"], "ωB97M-V_⟨S²⟩": 2.004, "coordination_number": 6, "shape": "octahedral", "bonds_to_the_centre": [{"donor": "H₂O", "B3LYP-D4_lengths_Å": [2.014, 2.016, 2.017, 2.018, 2.018, 2.019], "ωB97M-V_bond_orders": [0.4, 0.39, 0.39, 0.39, 0.39, 0.39]}], "ωB97M-V_charges_e": {"V": 1.59, "H₂O, on average": 0.24}, "ωB97M-V_spin_on_the_centre": 1.97, "most_positive_proton": {"on": "O", "ωB97M-V_charge_e": 0.457, "B3LYP-D4_bond_length_Å": 0.973}, "ωB97M-V_levels_eV": {"highest filled": -11.356, "lowest empty": -1.469}, "ωB97M-V_dipole_D": 0.09, "ωB97M-V_SMD_solvation_energy_kJ_per_mol": -1958.1, "B3LYP-D4_zero_point_energy_kJ_per_mol": 390.8, "B3LYP-D4_symmetric_stretch_of_the_bonds_to_the_centre_cm⁻¹": 462, "symmetry_number": 24, "searched": {"relaxations by the learned potential": 396, "constitutions ranked by DFT": 11, "forms that DFT began to relax": 12}, "other_forms": [{"form": "[V(H₂O)₇]³⁺", "spin": "triplet", "shape": "capped octahedral", "donors": {"H₂O": 7}, "free_energy_above_it_with_no_outer_waters_kJ_per_mol": {"ωB97M-V": 31.0, "PBE0-D3(BJ)": 37.1, "r²SCAN-D4": 25.1, "LC-ωPBE-D3(BJ)": 40.8}}], "its_clusters_with_outer_waters": [{"hydrogen_bonds_given_to_the_outer_waters": 12, "hydrogen_bonds_taken_from_them": 0, "ωB97M-V_charge_on_them_e": 1.01, "B3LYP-D4_bonds_to_the_centre_Å": {"H₂O": [1.997, 2.002, 2.017, 2.025, 2.027, 2.049]}, "ωB97M-V_chemical_potential_less_that_with_no_outer_waters_kJ_per_mol": -100.6}, {"hydrogen_bonds_given_to_the_outer_waters": 12, "hydrogen_bonds_taken_from_them": 0, "ωB97M-V_charge_on_them_e": 1.0, "B3LYP-D4_bonds_to_the_centre_Å": {"H₂O": [1.995, 2.015, 2.022, 2.028, 2.03, 2.049]}, "ωB97M-V_chemical_potential_less_that_with_no_outer_waters_kJ_per_mol": -93.8}, {"hydrogen_bonds_given_to_the_outer_waters": 12, "hydrogen_bonds_taken_from_them": 0, "ωB97M-V_charge_on_them_e": 1.02, "B3LYP-D4_bonds_to_the_centre_Å": {"H₂O": [1.991, 2.0, 2.016, 2.017, 2.039, 2.046]}, "ωB97M-V_chemical_potential_less_that_with_no_outer_waters_kJ_per_mol": -111.9}]}, {"species": "C₂H₄NO₂⁻", "spin": "singlet", "most_positive_proton": {"on": "N", "ωB97M-V_charge_e": 0.298, "B3LYP-D4_bond_length_Å": 1.021}, "ωB97M-V_most_negative_donor's_charge_e": -0.8, "ωB97M-V_levels_eV": {"highest filled": -9.152, "lowest empty": 1.204}, "ωB97M-V_dipole_D": 8.14, "ωB97M-V_SMD_solvation_energy_kJ_per_mol": -314.9, "B3LYP-D4_zero_point_energy_kJ_per_mol": 174.2, "symmetry_number": 1, "searched": {"relaxations by the learned potential": 132, "constitutions ranked by DFT": 1, "forms that DFT began to relax": 1}, "its_clusters_with_outer_waters": [{"hydrogen_bonds_given_to_the_outer_waters": 0, "hydrogen_bonds_taken_from_them": 6, "ωB97M-V_charge_on_them_e": -0.44, "ωB97M-V_chemical_potential_less_that_with_no_outer_waters_kJ_per_mol": -21.5}, {"hydrogen_bonds_given_to_the_outer_waters": 0, "hydrogen_bonds_taken_from_them": 6, "ωB97M-V_charge_on_them_e": -0.46, "ωB97M-V_chemical_potential_less_that_with_no_outer_waters_kJ_per_mol": -17.7}, {"hydrogen_bonds_given_to_the_outer_waters": 0, "hydrogen_bonds_taken_from_them": 5, "ωB97M-V_charge_on_them_e": -0.42, "ωB97M-V_chemical_potential_less_that_with_no_outer_waters_kJ_per_mol": -10.9}]}, {"species": "[V(C₂H₅NO₂)(OH)(H₂O)₄]²⁺", "spin": "triplet", "spins_tried": ["triplet"], "ωB97M-V_⟨S²⟩": 2.009, "coordination_number": 6, "shape": "octahedral", "opposite_each_other": ["H₂O and H₂O", "H₂O and OH", "H₂O and carboxyl O of C₂H₅NO₂"], "bonds_to_the_centre": [{"donor": "carboxyl O of C₂H₅NO₂", "B3LYP-D4_lengths_Å": [1.991], "ωB97M-V_bond_orders": [0.44]}, {"donor": "OH", "B3LYP-D4_lengths_Å": [1.829], "ωB97M-V_bond_orders": [0.9]}, {"donor": "H₂O", "B3LYP-D4_lengths_Å": [2.092, 2.105, 2.117, 2.12], "ωB97M-V_bond_orders": [0.32, 0.29, 0.29, 0.26]}], "ωB97M-V_charges_e": {"V": 1.47, "C₂H₅NO₂": 0.37, "OH": -0.44, "H₂O, on average": 0.15}, "ωB97M-V_spin_on_the_centre": 2.0, "the_ligands'_movable_protons_are_on": {"amine N": 1}, "most_positive_proton": {"on": "O", "ωB97M-V_charge_e": 0.444, "B3LYP-D4_bond_length_Å": 0.972}, "ωB97M-V_levels_eV": {"highest filled": -9.703, "lowest empty": -0.118}, "ωB97M-V_dipole_D": 15.86, "ωB97M-V_SMD_solvation_energy_kJ_per_mol": -891.1, "B3LYP-D4_zero_point_energy_kJ_per_mol": 515.3, "symmetry_number": 1, "searched": {"relaxations by the learned potential": 176, "constitutions ranked by DFT": 30, "forms that DFT began to relax": 9}, "other_forms": [{"form": "[V(C₂H₄NO₂)(H₂O)₄]²⁺", "spin": "triplet", "shape": "octahedral", "donors": {"amine N of C₂H₄NO₂": 1, "carboxyl O of C₂H₄NO₂": 1, "H₂O": 4}, "free_energy_above_it_with_no_outer_waters_kJ_per_mol": {"ωB97M-V": 11.2, "PBE0-D3(BJ)": 11.8, "r²SCAN-D4": 23.4, "LC-ωPBE-D3(BJ)": 7.3}}, {"form": "[V(C₂H₅NO₂)(OH)(H₂O)₃]²⁺", "spin": "triplet", "shape": "octahedral", "donors": {"carboxyl O of C₂H₅NO₂": 2, "H₂O": 3, "OH": 1}, "the_ligands'_movable_protons_are_on": {"amine N": 1}, "free_energy_above_it_with_no_outer_waters_kJ_per_mol": {"ωB97M-V": 12.6, "PBE0-D3(BJ)": 15.5, "r²SCAN-D4": 13.5, "LC-ωPBE-D3(BJ)": 10.9}}], "B3LYP-D4_harmonic_wavenumbers_cm⁻¹": "39i 32 41 76 81 99 113 126 136 140 156 166 188 205 209 220 224 247 294 305 342 358 378 386 410 412 432 448 531 587 591 619 637 639 665 687 729 877 891 951 1041 1101 1104 1333 1361 1397 1451 1489 1572 1575 1576 1578 1584 1590 1648 3107 3174 3207 3409 3490 3493 3737 3739 3743 3758 3780 3811 3813 3821", "B3LYP-D4_atoms_Å": "V 0.000 0.000 0.000; N -2.698 -0.512 -3.666; C -2.495 0.939 -3.423; C -1.598 1.206 -2.226; O -1.165 0.169 -1.605; O -1.352 2.386 -1.935; H -1.811 -0.995 -3.863; H -3.320 -0.663 -4.473; H -2.047 1.384 -4.322; H -3.475 1.404 -3.253; O 1.639 -0.159 -0.796; O -1.745 0.199 1.189; O 0.861 -0.232 1.920; O 0.200 2.074 0.178; O -0.412 -2.064 -0.061; H -3.125 -0.978 -2.853; H 1.843 -1.010 -1.219; H -2.533 -0.325 0.967; H -2.057 1.090 1.416; H 0.297 -0.614 2.613; H 1.701 -0.720 1.953; H -0.309 2.444 -0.597; H 1.107 2.414 0.108; H -0.801 -2.398 -0.887; H 0.315 -2.671 0.158", "its_clusters_with_outer_waters": [{"hydrogen_bonds_given_to_the_outer_waters": 10, "hydrogen_bonds_taken_from_them": 2, "ωB97M-V_charge_on_them_e": 0.61, "B3LYP-D4_bonds_to_the_centre_Å": {"carboxyl O of C₂H₅NO₂": [2.008], "OH": [1.872], "H₂O": [2.036, 2.042, 2.103, 2.105]}, "ωB97M-V_chemical_potential_less_that_with_no_outer_waters_kJ_per_mol": -47.5}], "the_first_cluster's_B3LYP-D4_atoms_Å": "V 0.000 0.000 0.000; N -2.645 -0.132 -3.516; C -2.160 1.270 -3.517; C -1.222 1.506 -2.340; O -1.243 0.585 -1.464; O -0.526 2.538 -2.300; H -1.838 -0.799 -3.570; H -3.270 -0.306 -4.311; H -1.637 1.470 -4.461; H -3.021 1.950 -3.443; O 1.013 -0.923 -1.276; O -1.213 0.850 1.407; O 1.193 -0.645 1.608; O 1.025 1.750 -0.178; O -1.306 -1.631 0.258; H -3.156 -0.362 -2.636; H 1.848 -1.323 -0.976; H -2.151 1.114 1.205; H -0.921 1.214 2.282; H 0.633 -1.184 2.218; H 1.911 -1.259 1.298; H 0.591 2.291 -0.885; H 1.182 2.323 0.633; H -1.123 -2.426 -0.327; H -1.255 -1.951 1.195; O -3.756 -0.855 -0.928; H -2.950 -1.206 -0.485; H -4.442 -1.528 -0.800; O -0.852 -3.681 -1.349; H -0.721 -3.193 -2.196; H -1.646 -4.257 -1.465; O -0.373 -1.843 -3.343; H 0.234 -1.459 -2.643; H 0.186 -2.037 -4.110; O -3.705 1.428 0.640; H -4.378 1.399 1.336; H -3.872 0.631 0.083; O -3.049 -5.303 -1.585; H -3.514 -5.197 -2.430; H -3.719 -5.099 -0.913; O 0.450 -4.738 2.669; H -0.176 -5.475 2.745; H 0.745 -4.745 1.725; O 1.298 -4.527 0.069; H 0.534 -4.273 -0.511; H 1.690 -5.316 -0.336; O 2.907 -2.339 0.427; H 2.414 -3.189 0.307; H 3.793 -2.578 0.736; O -0.266 1.858 3.697; H -0.849 2.451 4.238; H 0.115 1.215 4.313; O -0.649 -2.282 2.796; H -1.162 -2.140 3.605; H -0.298 -3.213 2.837; O 1.408 3.195 1.987; H 0.878 2.738 2.685; H 2.327 3.157 2.293; O -1.894 3.559 5.050; H -1.404 4.249 5.525; H -2.448 3.142 5.730"}], "run_times": ["a search by a learned potential (OrbMol-v2, with a cheap continuum), with single points by B3LYP-D4 in C-PCM water in PySCF, 3 runs (3 to 22 atoms): 18 to 143 s each on 8 vCPUs (AMD EPYC).", "relaxation of the likeliest forms by B3LYP-D4 in C-PCM water, in PySCF, 2 runs (22 atoms): 965 to 1,194 s each on 8 vCPUs (AMD EPYC, Intel Xeon).", "a search by a learned potential (OrbMol-v2, with a cheap continuum), with single points and forces by B3LYP-D4 in C-PCM water in PySCF, 3 runs (22 to 28 atoms): 249 to 1,919 s each on 8 vCPUs (AMD EPYC, Intel Xeon).", "relaxation of the likeliest forms by B3LYP-D4 in C-PCM water, in PySCF, 2 runs (3 to 9 atoms): 17 to 30 s each on 4 vCPUs (AMD EPYC).", "vibrations by B3LYP-D4 in C-PCM water, in PySCF, 2 runs (3 to 9 atoms): 5 to 64 s each on 4 vCPUs (AMD EPYC, Intel Xeon).", "def2-TZVPD single points in PySCF, in four functionals in SMD water, and in ωB97M-V also in C-PCM and a vacuum, 10 runs (3 to 25 atoms): 11 to 1,451 s each on 4 vCPUs (AMD EPYC, Intel Xeon).", "vibrations by B3LYP-D4 in C-PCM water, in PySCF, 5 runs (19 to 25 atoms): 336 to 1,263 s each on 16 vCPUs (AMD EPYC).", "a search of outer waters by a learned potential (OrbMol-v2, with a cheap continuum), 7 runs (45 to 61 atoms): 601 to 1,229 s each on 32 vCPUs (AMD EPYC, Intel Xeon).", "relaxation with outer waters by B3LYP-D4 in C-PCM water, in PySCF, 6 runs (45 to 55 atoms): 525 to 1,602 s each on 16 vCPUs (AMD EPYC, Intel Xeon).", "vibrations with outer waters by B3LYP-D4 in C-PCM water, in PySCF, 17 runs (45 to 61 atoms): 1,414 to 2,365 s each on 32 vCPUs (AMD EPYC, Intel Xeon).", "def2-TZVPD single points in PySCF, in three functionals in SMD water, 6 runs (45 to 55 atoms): 602 to 1,705 s each on 16 vCPUs (AMD EPYC, Intel Xeon).", "relaxation of the likeliest forms by B3LYP-D4 in C-PCM water, in PySCF (25 atoms): 1,208 s on 16 vCPUs (AMD EPYC).", "relaxation with outer waters by B3LYP-D4 in C-PCM water, in PySCF (61 atoms): 1,592 s on 32 vCPUs (AMD EPYC).", "def2-TZVPD single points in PySCF, in three functionals in SMD water (61 atoms): 1,434 s on 32 vCPUs (Intel Xeon).", "ωB97M-V/def2-QZVPPD single point in SMD water, in PySCF (19 atoms): 238 s on 8 vCPUs (Intel Xeon).", "ωB97M-V/def2-QZVPPD single point in SMD water, in PySCF, 2 runs (3 to 9 atoms): 8 to 45 s each on 4 vCPUs (AMD EPYC).", "ωB97M-V/def2-QZVPPD single point in SMD water, in PySCF (25 atoms): 284 s on 16 vCPUs (AMD EPYC)."]}